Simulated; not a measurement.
{"formula": "RuPS", "space_group": "P2_1/c", "property": "surface energy and band edges", "of": {"face": "(1 0 0)", "termination": "S, with Ru at 0.33 Å beneath it as cut"}, "method": {"name": "r²SCAN on a slab, with HSE06 for the band edges that are marked so", "program": "dft", "known_error": "In our tests on ten faces, ionisation energies were on average 0.4 eV off in HSE06 and 0.8 in r²SCAN, and up to 1.1 and 1.7 too low (MgO), and seven faces' affinities 0.3 and 0.4 eV off on average, and up to 0.9 and 1.2; the surface energy is untested."}, "notes": ["The band edges given are the crystal's own.", "The surface stress is rough: in our test on one face of a metal, it went from 0.8 to 1.9 N/m with the mesh and the thickness.", "The cut breaks 11.9 Ru–S (2.32 Å) and 6.0 Ru–Ru (2.85 Å) bonds per nm², for the two new faces together.", "The slab is bare and stoichiometric. A learned potential (PET-OMat) chose its cut and starting positions, from which r²SCAN relaxed it, with its middle held. A reconstruction may have been missed."], "caution": "Some of these results are doubtful; see the notes after them.", "structure": {"cell": {"a": 5.747, "b": 5.772, "c": 5.812, "beta": 110.7}, "sites": [["Ru", "4e", 0.226, 0.0023, 0.2073], ["P", "4e", 0.3489, 0.1216, 0.6278], ["S", "4e", 0.1646, 0.6211, 0.309]], "relaxed_in": "r²SCAN", "starting_structure": "a calculated one from the Materials Project", "slab": {"atoms": 36, "thickness_A": 16.1, "surface_cell": {"a": 5.77, "b": 5.81, "gamma": 90.0}}}, "values": {"surface_energy_J_per_m2": 0.91, "ionisation_energy_eV": 5.43, "electron_affinity_eV": 4.74, "ionisation_energy_hse06_eV": 5.99, "electron_affinity_hse06_eV": 4.76, "work_function_eV": 4.89, "gap_at_face_eV": 0.0, "tensile_surface_stress_averaged_over_directions_N_per_m": 0.2, "outer_atoms_move_out_from_slab_middle_A": {"S": -0.06}}, "ground_state": {"method": "r²SCAN", "program": "dft", "energy_above_hull_meV_per_atom": 92, "magnetic_order": "none"}, "notes_on_the_results": {"notes": ["The surface energy isn't converged with thickness: a thinner slab gives 1.06 J/m².", "The face has states of its own at the Fermi level. Moments or a larger reconstruction could open a gap and lower the energy.", "The band edges in HSE06 rest on its gap for the crystal, of 1.24 eV. In our tests on eight semiconductors of Ru or Ir, HSE06's gaps were 0.3 eV wider than measured on average, and r²SCAN's were the nearer in six.", "HSE06 was run on a mesh that is coarse for a slab with no gap, so its band edges are less sure.", "The surface stress isn't converged with thickness: a thinner slab gives 0.4 N/m.", "The remaining notes are on the crystal's structure and ground state.", "The crystal lies 92 meV per atom above another structure of this formula, one from our own calculations in space group P2_1/c too but with its atoms arranged differently.", "At its size, the gap in r²SCAN is typically 20 to 40% too narrow, by our tests, and can be under half the real one."]}, "run_times": {"this_property": ["The learned potential PET-OMat, first guess at the structure, which DFT may not use (12 atoms): 11 s on 4 vCPUs (AMD EPYC).", "The learned potential PET-OMat, screening and relaxations of candidate slabs, 3 runs (at most 128 atoms): from 33 s (1 face) to 2.6 min (14 faces) on 16 vCPUs, summing to 3.8 min.", "r²SCAN relaxation in a fixed cell, 2 runs (cell with vacuum): 3 s (24 atoms, 16 k-points, 6 steps) and 4 s (36 atoms, 49 k-points, 7 steps) on one H100 GPU.", "r²SCAN relaxation in a fixed cell (24 atoms, 49 k-points, cell with vacuum, 5 steps): 14 s on 16 vCPUs (AMD EPYC).", "r²SCAN relaxation in a fixed cell, 2 runs (16 k-points, cell with vacuum): 63 s (36 atoms, 5 steps) and 67 s (24 atoms, 7 steps) on 4 vCPUs.", "r²SCAN single point (24 atoms, 100 k-points, cell with vacuum): 21 s on 16 vCPUs (AMD EPYC).", "r²SCAN single point (12 atoms, 1,300 k-points): 4 s on one H100 GPU.", "r²SCAN single point, 4 runs: from 8 s (12 atoms, 150 k-points) to 4.0 min (36 atoms, 100 k-points, cell with vacuum) on 4 vCPUs, summing to 5.5 min.", "HSE06 single point with band energies (12 atoms, 90 k-points, bands at 5 k-points): 21 s on 16 vCPUs (AMD EPYC).", "r²SCAN single point with band energies (12 atoms, 90 k-points, bands at 1 k-point): 10 s on 4 vCPUs (AMD EPYC).", "r²SCAN single point, 2 runs (24 atoms, cell with vacuum): 18 s (9 k-points) and 23 s (16 k-points) on 4 vCPUs (AMD EPYC).", "r²SCAN single point, 4 runs: from 10 s (24 atoms, 16 k-points, cell with vacuum) to 49 s (36 atoms, 100 k-points, cell with vacuum) on 16 vCPUs (AMD EPYC), summing to 1.7 min.", "HSE06 single point, 3 runs (24 atoms, cell with vacuum): from 31 s (9 k-points) to 71 s (16 k-points) on 16 vCPUs (AMD EPYC), summing to 2.6 min.", "r²SCAN relaxation in a fixed cell, 3 runs (cell with vacuum): from 24 s (24 atoms, 16 k-points, 8 steps) to 63 s (36 atoms, 49 k-points, 8 steps) on 16 vCPUs (AMD EPYC), summing to 1.9 min.", "r²SCAN single point with band energies (36 atoms, 25 k-points, bands at 38 k-points, cell with vacuum): 37 s on 16 vCPUs (AMD EPYC).", "r²SCAN single point with band energies (12 atoms, 96 k-points, bands at 1 k-point): 7 s on 4 vCPUs (Intel Xeon 6975P-C).", "Together these used 3.7 vCPU-hours and 11 s of an H100.", "These runs were for 3 cuts of its faces together."]}}